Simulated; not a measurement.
{"formula": "BaDy2CoO5", "space_group": "Immm", "property": "altermagnetism and spin splitting", "method": {"name": "r²SCAN+U (U = 2.3 eV on Co)", "program": "our DFT code", "known_error": "Its classing of a given order agreed with a second analysis for all 137 antiferromagnets in our tests, so it is as sure as the calculated order and structure."}, "notes": ["The class leaves out the moments of the 4f electrons that are held in the core, and so holds only while those have no order of their own.", "The remaining notes are on the crystal's structure and ground state.", "A real form can lie above another if it is made at high pressure or temperature. DFT can also misrank two forms, as r²SCAN puts rutile above anatase, and hcp Co above bcc.", "Dy is calculated as trivalent, with its 4f electrons held in the core, so their moment and levels are left out. Its PAW file is pslibrary's, regenerated with an added f projector that was set by agreement with VASP.", "In our tests on oxides, the gap in r²SCAN with a U missed measured ones by 0.5 eV on average, and was about as often too wide as too narrow.", "r²SCAN+U can choose the wrong magnetic order, or give one to a crystal that really has none."], "caution": "The crystal's structure or ground state is in some doubt; see the notes after the results.", "values": {"is_altermagnet_without_4f_moments": false, "largest_spin_moment_within_a_sphere_without_4f_moments_μB": 2.44}, "structure": {"cell": {"a": 3.747, "b": 5.772, "c": 11.476}, "sites": [["Ba", "2a", 0, 0, 0], ["Dy", "4j", 0.5, 0, 0.2965], ["Co", "2c", 0.5, 0.5, 0], ["O", "2d", 0.5, 0, 0.5], ["O", "8l", 0, 0.241, 0.3491]], "relaxed_in": "r²SCAN+U (U = 2.3 eV on Co)", "starting_structure": "a measured one from the Crystallography Open Database"}, "ground_state": {"method": "r²SCAN+U", "program": "our DFT code", "energy_above_hull_meV_per_atom": 12, "magnetic_order_without_4f_moments": "antiferromagnetic"}, "notes_on_the_results": {"notes": ["In the calculated order, spins are opposed in all of the Co–Co pairs at 3.75 Å. The real crystal's pattern can be another.", "It isn't an altermagnet, since a translation takes one spin's atoms to the other's, which makes the two spins' bands the same at every k-point. None of the orders that were searched is one.", "The remaining notes are on the crystal's structure and ground state.", "The crystal lies 12 meV per atom above another structure of this formula, one from the Materials Project in space group Pnma."]}}